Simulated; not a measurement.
{"formula": "La2RhPdAu", "space_group": "P2_1/m", "property": "electric field gradients and quadrupole couplings", "method": {"name": "r²SCAN", "program": "our DFT code", "known_error": "These runs use's own PAW data, which differ from the ground state's."}, "notes": ["The gradients are for atoms at rest. Vzz is the tensor's principal value of largest size. A coupling is the size of eQVzz/h, for the isotope's tabulated quadrupole moment Q (Stone, IAEA, INDC(NDS)-0833, 2021). A site's number counts its element's sites in the structure's order.", "Spin–orbit coupling is left out, which can move the gradients at and beside Au. In our tests it moved some heavy elements' by next to nothing, and Bi's in Bi₂Se₃ by over half."], "caution": "Some of these results are doubtful; see the notes after them.", "values": {"sites": {"La1": {"Vzz_1e21_V_per_m2": 3.17, "asymmetry": 0.5, "isotope": "139La", "quadrupole_coupling_size_MHz": 15.8, "highest_NQR_line_MHz": 3.29}, "La2": {"Vzz_1e21_V_per_m2": 8.67, "asymmetry": 0.42, "isotope": "139La", "quadrupole_coupling_size_MHz": 43.2, "highest_NQR_line_MHz": 9.09}, "Rh": {"Vzz_1e21_V_per_m2": -12.0, "asymmetry": 0.88}, "Pd": {"Vzz_1e21_V_per_m2": 9.35, "asymmetry": 0.03, "isotope": "105Pd", "quadrupole_coupling_size_MHz": 149, "highest_NQR_line_MHz": 44.7}, "Au": {"Vzz_1e21_V_per_m2": 23.9, "asymmetry": 0.14, "Vzz_axis": "at 87° to its shortest bond (to Pd)", "isotope": "197Au", "quadrupole_coupling_size_MHz": 317, "highest_NQR_line_MHz": 159}}}, "structure": {"cell": {"a": 7.502, "b": 4.363, "c": 8.113, "beta": 112.42}, "sites": [["La", "2e", 0.1791, 0.25, 0.3676], ["La", "2e", 0.2692, 0.25, 0.9536], ["Rh", "2e", 0.8814, 0.25, 0.8978], ["Pd", "2e", 0.5097, 0.25, 0.7238], ["Au", "2e", 0.7295, 0.25, 0.3275]], "relaxed_in": "r²SCAN", "starting_structure": "a calculated one from the Alexandria database"}, "ground_state": {"method": "r²SCAN", "program": "our DFT code", "energy_above_hull_meV_per_atom": 103, "magnetic_order": "none"}, "notes_on_the_results": {"notes": ["By Löwdin's projections in our DFT code, Au's d orbitals hold 9.64 electrons, and dxy + dx²−y² − (dxz + dyz)/2 − dz² is 0.00, with z along the axis of Vzz. These counts move charge from anions to cations, so they compare only between sites with like neighbours, and to about 0.03 electron. A positive imbalance makes Vzz more positive, but uneven p orbitals, which aren't counted, often outweigh it.", "The gradient at Pd is what is left of large parts that cancel. In our repeats of gradients over 0.3 × 10²¹ V/m² that passed our other checks, our DFT code's and VASP's sizes differed by over a quarter at 3 of 36 sites of Pd.", "The gradient at Au is less sure than the known error says. Those of linear gold(I) were 11 to 38% too small, and those of square-planar gold(III) up to 1.9 mm/s off, most of all where the measured one is near zero.", "At La1, La2, Rh and Pd, a coarser mesh of k-points may change the gradient by up to a quarter, or by 0.04 × 10²¹ V/m² where it is small.", "Where the asymmetry is near 1, Vzz's sign and axis say little.", "The remaining notes are on the crystal's structure and ground state.", "Started from a learned potential's guess instead, DFT relaxes the crystal into another form, with space group P2_1/m and 23.64 Å³ per atom, which is 9 meV per atom lower, and which the energy above the hull doesn't count."]}, "run_times": {"this_property": ["Our DFT code, r²SCAN single point with electric field gradients (10 atoms, 1,600 k-points): 1.9 min on 16 vCPUs (Intel Xeon).", "Our DFT code, r²SCAN single point with electric field gradients on a coarser k-mesh as a check (10 atoms, 768 k-points): 2.2 min on 4 vCPUs (Intel Xeon).", "Our DFT code, r²SCAN single point (10 atoms, 360 k-points): 34 s on 16 vCPUs (Intel Xeon).", "Together these used 48 vCPU-minutes."]}}